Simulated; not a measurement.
{"formula": "ZrNi2Ir", "space_group": "Pmmn", "property": "orbital make-up of the electronic states", "method": {"name": "r²SCAN, with Löwdin's projections of the states", "program": "our DFT code", "known_error": "In our tests on 61 crystals, our DFT code and VASP agreed within 0.05 eV on a centre and 1 point on a share nine times in ten, but another choice of orbitals often changes a share by 10 to 60% of itself, and typically moves a centre by 0.1 eV, or by 0.3 for an early metal's d and 0.7 for a metal's p."}, "notes": ["Our DFT code projects the states on free atoms' orbitals, made orthogonal by Löwdin's method, and our own script averages over energy, so counts and shares are approximate.", "A shell's centre is the mean energy of the middle 80% of its filled states, over all its element's atoms, and its marks are the means around their 10% and 90% points. Its count includes its share of the bonds, so a formally empty shell has one too.", "Energies are from the Fermi level, and states are counted down to −12 eV, or −17 for Zr 4d. A shell may have gaps between its marks, so its centre is a mean and needn't be a level. Weight in a distant band can pull a mark far out, and the centre too.", "Densities of states are of both spins, and are converged to about 5%, except beside narrow peaks and in dips. Those at the Fermi level are averaged over about 0.1 eV, so beside a steep edge they take in its tail.", "The rest of the states lies in shells that aren't named, such as most elements' outer s, or in no orbital, as between the atoms. Most metals' empty p shells aren't projected on, so their neighbours' counts and shares take in part of that weight.", "These states are calculated without spin–orbit coupling, which would split Ir 5d."], "caution": "The crystal's structure or ground state is in some doubt; see the notes after the results.", "values": {"filled_shells": {"Zr 4d": {"electrons_per_atom": 3.1, "centre_eV": -2.93, "lower_mark_eV": -5.2, "upper_mark_eV": -0.7}, "Ni 3d": {"electrons_per_atom": 8.8, "centre_eV": -1.91, "lower_mark_eV": -3.9, "upper_mark_eV": -0.7}, "Ir 5d": {"electrons_per_atom": 8.0, "centre_eV": -3.16, "lower_mark_eV": -4.8, "upper_mark_eV": -0.8}}, "states_at_the_fermi_level_per_eV_per_atom": 0.66, "mean_states_per_eV_per_atom_in_ranges_from_the_fermi_level": {"−1.5 to 0 eV": 1.61, "−0.3 to 0 eV": 0.65, "0 to 0.3 eV": 0.66, "0 to 1.5 eV": 0.57}, "shares_at_the_fermi_level_percent": {"Ni 3d": 56, "Ir 5d": 22, "Zr 4d": 11, "the rest": 11}, "states_at_the_fermi_level_per_eV_per_atom_of_its_element": {"Zr 4d": 0.29, "Ni 3d": 0.73, "Ir 5d": 0.59}}, "structure": {"origin_choice": 2, "cell": {"a": 4.288, "b": 5.43, "c": 4.808}, "sites": [["Zr", "2a", 0.25, 0.25, 0.1509], ["Ni", "4e", 0.25, 0.0111, 0.6492], ["Ir", "2b", 0.25, 0.75, 0.2084]], "relaxed_in": "r²SCAN", "starting_structure": "a calculated one from the Alexandria database"}, "ground_state": {"method": "r²SCAN", "program": "our DFT code", "energy_above_hull_meV_per_atom": 39, "magnetic_order": "ferromagnetic"}, "notes_on_the_results": {"notes": ["Within 1.5 eV of the Fermi level the density of states, per eV and atom and averaged over about 0.1 eV, is highest (2.63) at −1.35 eV. It stays above half of that from −2.48 to −0.48 eV, which reaches beyond those 1.5 eV. Within 1.5 eV of the Fermi level it is lowest (0.37) at +0.40 eV.", "The remaining notes are on the crystal's structure and ground state.", "DFT often gives a metal weak moments that the real one lacks, so this one's may not be real."]}, "run_times": {"this_property": ["Our DFT code, r²SCAN single point with density of states (8 atoms, 448 k-points, 2,520-point k-mesh for the density of states, spin-polarised): 79 s on 16 vCPUs (Intel Xeon)."]}}